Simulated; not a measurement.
{"material": "P-6m2 NbN(10-11) on I4/mmm TiGa₃(001)", "family": "joints between two conductors", "design": {"substrate": "TiGa3", "film": "NbN P-6m2", "fit": 1}, "method": "One abrupt interface between two stoichiometric slabs in vacuum, at 0 K, with the film strained to the substrate. Each crystal was relaxed beforehand in r²SCAN+rVV10 in VASP. The learned potential PET-MAD ranked its faces and endings, and with D3 chose the arrangement, and but for a ferromagnet set the film's thinning and inner displacements and each slab's far face, which DFT holds as they are. r²SCAN+rVV10 in our DFT code (PAW, 480 eV, dipole correction) relaxed up to 6 Å on each side of the interface, and the same atoms of each slab alone, for up to three pairs of endings. The values are those of the pair with the highest work of separation less what its two cuts cost in the potential.", "check_against_measurements": {"summary": "The works were compared with published values for 30 pairs. The 6 pairs of solid elements, whose values rest on estimated surface energies, were 0.27 J/m² off (root mean square), but the 24 of a metal on a carbide, nitride or boride, mostly measured as liquid drops and then raised by 28% (the median by which the solid metals' calculated surface energies exceed their liquids' measured surface tensions), were 1.3 J/m² too high on average, and their differences hardly beat predicting none (1.15 against 1.26 J/m²). The work functions of 41 faces, nearly all of elements, were 0.31 eV off, and 0.11 eV too low on average. Works between other compounds, and the distance, are unchecked. About a fifth of the library was added after this comparison: most of its magnets, ordered alloys and semimetals, every crystal of over 24 atoms, and those with Pr, Nd or a noble gas.", "properties": {"work of separation": {"bar": "missed, with an error in a change of 1.18 J/m², against a bar of 0.45 and 1.44 for predicting no change", "least_change_taken_as_resolved": "1.45 J/m²"}, "contact potential": {"bar": "missed, with an error in a change of 0.41 eV, against a bar of 0.30 and 0.82 for predicting no change", "least_change_taken_as_resolved": "0.45 eV"}}}, "known_limit": "Where a line on other endings gives only their values, their warnings weren't printed. Such an ending may have a field, charge in its bands, next to no gap or rearranged atoms, as about half of those in a test of junctions did.", "warnings": ["Nothing tests whether the two crystals would react, or whether this interface could be grown. Other faces, endings or oxygen contents can give very different values."], "substrate": {"formula": "TiGa3", "space_group": "I4/mmm", "lattice_lengths_A": [3.751, 3.751, 8.709], "face": "(001)", "cells_in_the_ending": 1, "outer_planes_before_relaxing": "TiGa, Ga₂ at 2.2 Å", "bare_work_function_eV": 4.33}, "film": {"formula": "NbN", "space_group": "P-6m2", "lattice_lengths_A": [2.948, 2.948, 2.873], "face": "(10-11)", "cells_in_the_ending": 1, "outer_planes_before_relaxing": "Nb, N at 0.3 Å, Nb at 1.9 Å, N at 2.2 Å", "bare_work_function_eV": 3.57}, "fit": "5 cells of NbN(10-11) on 4 of TiGa₃(001), with [10-1-2] along [100], in 56.3 Å² and 118 atoms; the film is strained by +1.8% and −2.4% in the plane and +0.2% along its normal", "values": {"work_of_separation_J_per_m2": 3.61, "shortest_distance_across_A": 2.23, "contact_potential_eV": -0.76}, "standard_errors": {}, "definitions": {"work_of_separation_J_per_m2": "The energy to part the interface into two relaxed slabs, with the film still strained.", "shortest_distance_across_A": "The shortest distance between an atom of the substrate and one of the film.", "contact_potential_eV": "The film's work function less the substrate's, on the bare faces that join."}, "search": ["the learned potential PET-MAD, with D3's dispersion, relaxed 32 placings of 2 pairs of endings, and has a work of separation of 4.04 J/m² for this one", "TiGa₃ ends, before relaxing and in one cell of its face, in TiGa, Ga₂ at 2.2 Å", "NbN ends, before relaxing and in one cell of its face, in Nb, N at 0.3 Å, Nb at 1.9 Å, N at 2.2 Å"], "other_endings": ["in the same DFT with TiGa₃ ending in Ga₂, TiGa at 2.2 Å, which ranks 0.34 J/m² behind: contact potential −1.00 eV and work of separation 3.25 J/m²"], "bonding": "shortest distance across 2.23 Å (N–Ti, the film's atom first); contacts within 1.17 times their covalent radii and 0.7 Å of both atoms' shortest: N–Ti 7.1 per nm² at 2.23–2.49 Å, Nb–Ga 10.7 per nm² at 2.58–3.17 Å, Nb–Ti 14.2 per nm² at 2.80–2.95 Å", "structure": {"cell_A": [[-7.501, 0.0, 0.0], [-3.751, -7.501, 0.0], [0.0, 0.0, 38.4]], "symbols": "Ga Ga Ti Ga Ga Ga Ti Ga Ga Ga Ti Ga Ga Ga Ti Ga Ga Ga Ti Ga Ga Ga Ti Ga Ga Ga Ti Ga Ga Ga Ti Ga Ga Ga Ti Ga Ga Ga Ti Ga Ga Ga Ti Ga Ga Ga Ti Ga N Nb N Nb N Nb N Nb N Nb N Nb N Nb N Nb N Nb N Nb N Nb N Nb N Nb N Nb N Nb N Nb N Nb N Nb N Nb N Nb N Nb N Nb N Nb N Nb N Nb N Nb N Nb N Nb N Nb N Nb N Nb N Nb N Nb N Nb N Nb", "substrate_atoms": 48, "positions_from_the_learned_potential_A": [[-9.38, -7.5, 6.86], [-3.75, -1.87, 6.86], [-3.75, -0.01, 9.1], [-5.62, -1.88, 8.99], [-3.75, -1.87, 11.2], [-9.38, -7.5, 11.2], [-5.62, -1.88, 13.4], [-7.5, -7.5, 13.27], [-9.38, -7.47, 15.51], [-3.67, -1.88, 15.52], [-7.38, -3.69, 17.84], [-5.53, -1.85, 17.25], [-5.63, -7.5, 6.86], [-7.5, -1.87, 6.86], [-7.5, -0.01, 9.1], [-1.87, -1.88, 8.99], [-7.5, -1.87, 11.2], [-5.63, -7.5, 11.2], [-1.88, -1.88, 13.41], [-0.0, -0.0, 13.28], [-1.87, -0.02, 15.51], [-7.56, -1.88, 15.57], [-3.86, -3.88, 17.88], [-1.93, -1.91, 17.63], [-5.63, -3.75, 6.86], [-3.75, -5.62, 6.86], [-3.75, -3.76, 9.1], [-5.62, -5.63, 8.99], [-3.75, -5.62, 11.2], [-5.63, -3.75, 11.2], [-5.63, -5.61, 13.39], [-3.74, -3.75, 13.27], [-5.63, -3.77, 15.5], [-3.73, -5.63, 15.5], [-7.55, -7.36, 17.87], [-5.59, -5.73, 17.35], [-1.88, -3.75, 6.86], [-7.5, -5.62, 6.86], [-7.5, -3.76, 9.1], [-9.37, -5.63, 8.99], [-7.5, -5.62, 11.2], [-1.87, -3.75, 11.2], [-9.38, -5.64, 13.39], [-7.51, -3.75, 13.28], [-1.87, -3.74, 15.52], [-7.51, -5.62, 15.51], [-7.43, -0.08, 17.84], [-9.35, -5.5, 17.45], [-8.56, -4.98, 31.54], [-7.11, -6.48, 31.29], [-6.55, -4.98, 29.71], [-8.7, -4.98, 29.41], [-8.19, -6.48, 27.8], [-6.6, -4.98, 27.48], [-6.09, -6.48, 25.89], [-8.25, -6.48, 25.57], [-7.74, -4.98, 23.97], [-6.15, -6.48, 23.66], [-9.4, -6.47, 22.08], [-7.8, -4.99, 21.71], [-7.34, -6.58, 20.13], [-1.94, -0.51, 19.88], [-4.81, -3.48, 31.54], [-3.35, -4.98, 31.29], [-2.8, -3.48, 29.71], [-4.95, -3.48, 29.41], [-4.44, -4.98, 27.8], [-2.85, -3.48, 27.48], [-9.84, -4.98, 25.89], [-4.5, -4.98, 25.57], [-3.99, -3.48, 23.99], [-9.89, -4.98, 23.66], [-5.66, -4.99, 22.07], [-4.05, -3.47, 21.75], [-3.6, -4.89, 20.16], [-9.45, -6.43, 19.84], [-1.06, -1.98, 31.54], [-7.11, -3.48, 31.29], [-6.55, -1.98, 29.71], [-1.19, -1.98, 29.41], [-8.19, -3.48, 27.8], [-6.6, -1.98, 27.48], [-6.09, -3.48, 25.89], [-8.25, -3.48, 25.57], [-7.74, -1.98, 23.97], [-6.15, -3.48, 23.65], [-1.88, -3.47, 22.08], [-7.79, -1.98, 21.7], [-7.3, -3.51, 20.06], [-5.7, -5.04, 19.82], [-4.81, -0.48, 31.54], [-3.35, -1.98, 31.29], [-2.8, -0.48, 29.71], [-4.95, -0.48, 29.41], [-4.44, -1.98, 27.8], [-2.85, -0.48, 27.48], [-2.34, -1.98, 25.89], [-4.5, -1.98, 25.57], [-3.99, -0.48, 23.99], [-2.39, -1.98, 23.67], [-5.66, -1.98, 22.07], [-4.05, -0.49, 21.74], [-3.59, -1.99, 20.25], [-1.94, -3.46, 19.87], [-4.81, -6.48, 31.54], [-7.11, -0.48, 31.29], [-10.3, -6.48, 29.71], [-4.95, -6.48, 29.41], [-0.69, -0.48, 27.8], [-10.35, -6.48, 27.48], [-6.09, -0.48, 25.89], [-0.75, -0.48, 25.57], [-3.99, -6.48, 23.97], [-6.15, -0.48, 23.65], [-1.88, -0.48, 22.09], [-4.05, -6.47, 21.72], [-7.31, -0.42, 20.08], [-5.68, -1.97, 19.8]], "relaxed_positions_A": [[-9.38, -7.5, 6.86], [-3.75, -1.87, 6.86], [-3.75, -0.01, 9.1], [-5.62, -1.88, 8.99], [-3.75, -1.87, 11.2], [-9.38, -7.5, 11.2], [-5.61, -1.88, 13.4], [-7.49, -7.5, 13.3], [-9.37, -7.48, 15.52], [-3.67, -1.88, 15.52], [-7.34, -3.69, 17.89], [-5.51, -1.86, 17.29], [-5.63, -7.5, 6.86], [-7.5, -1.87, 6.86], [-7.5, -0.01, 9.1], [-1.87, -1.88, 8.99], [-7.5, -1.87, 11.2], [-5.63, -7.5, 11.2], [-1.87, -1.88, 13.41], [0.0, -0.01, 13.3], [-1.87, -0.02, 15.51], [-7.55, -1.88, 15.57], [-3.85, -3.88, 17.92], [-1.95, -1.92, 17.65], [-5.63, -3.75, 6.86], [-3.75, -5.62, 6.86], [-3.75, -3.76, 9.1], [-5.62, -5.63, 8.99], [-3.75, -5.62, 11.2], [-5.63, -3.75, 11.2], [-5.61, -5.61, 13.4], [-3.74, -3.75, 13.3], [-5.61, -3.77, 15.52], [-3.72, -5.64, 15.52], [-7.54, -7.35, 17.88], [-5.56, -5.76, 17.4], [-1.88, -3.75, 6.86], [-7.5, -5.62, 6.86], [-7.5, -3.76, 9.1], [-9.37, -5.63, 8.99], [-7.5, -5.62, 11.2], [-1.87, -3.75, 11.2], [-9.37, -5.64, 13.4], [-7.5, -3.75, 13.31], [-1.88, -3.75, 15.51], [-7.5, -5.62, 15.52], [-7.39, -0.11, 17.88], [-9.34, -5.48, 17.48], [-8.59, -4.98, 31.6], [-7.13, -6.48, 31.35], [-6.58, -4.98, 29.77], [-8.72, -4.98, 29.46], [-8.22, -6.48, 27.85], [-6.63, -4.98, 27.53], [-6.12, -6.48, 25.95], [-8.28, -6.48, 25.62], [-7.76, -4.98, 24.03], [-6.17, -6.48, 23.71], [-9.42, -6.47, 22.13], [-7.81, -4.99, 21.77], [-7.36, -6.59, 20.16], [-1.96, -0.52, 19.92], [-4.83, -3.48, 31.6], [-3.38, -4.98, 31.35], [-2.83, -3.48, 29.77], [-4.97, -3.48, 29.46], [-4.47, -4.98, 27.85], [-2.88, -3.48, 27.53], [-9.87, -4.98, 25.95], [-4.53, -4.98, 25.62], [-4.02, -3.48, 24.04], [-9.92, -4.98, 23.71], [-5.67, -4.99, 22.13], [-4.07, -3.47, 21.8], [-3.61, -4.87, 20.19], [-9.47, -6.41, 19.89], [-1.08, -1.98, 31.6], [-7.13, -3.48, 31.35], [-6.58, -1.98, 29.77], [-1.22, -1.98, 29.46], [-8.22, -3.48, 27.85], [-6.63, -1.98, 27.53], [-6.12, -3.48, 25.95], [-8.28, -3.48, 25.62], [-7.76, -1.98, 24.04], [-6.18, -3.48, 23.71], [-1.9, -3.48, 22.15], [-7.8, -1.97, 21.77], [-7.3, -3.51, 20.12], [-5.72, -5.04, 19.88], [-4.83, -0.48, 31.6], [-3.38, -1.98, 31.35], [-2.83, -0.48, 29.77], [-4.97, -0.48, 29.46], [-4.47, -1.98, 27.85], [-2.88, -0.48, 27.53], [-2.37, -1.98, 25.95], [-4.53, -1.98, 25.62], [-4.02, -0.48, 24.04], [-2.41, -1.98, 23.72], [-5.67, -1.98, 22.13], [-4.07, -0.49, 21.8], [-3.61, -1.99, 20.37], [-1.94, -3.45, 19.92], [-4.83, -6.48, 31.6], [-7.13, -0.48, 31.35], [-10.33, -6.48, 29.77], [-4.97, -6.48, 29.46], [-0.72, -0.48, 27.85], [-10.38, -6.48, 27.53], [-6.12, -0.48, 25.95], [-0.77, -0.48, 25.62], [-4.01, -6.48, 24.03], [-6.17, -0.47, 23.71], [-1.9, -0.48, 22.15], [-4.06, -6.47, 21.77], [-7.31, -0.42, 20.12], [-5.7, -1.97, 19.87]], "largest_force_eV_per_A": 0.027}, "run_times": ["structure search with the learned potential PET-MAD and D3 (118 atoms): 134 s on 16 vCPUs (AMD EPYC).", "r²SCAN+rVV10 relaxation of a slab in our DFT code, 5 runs (48 to 118 atoms): 38 to 206 s each on 16 vCPUs (AMD EPYC).", "r²SCAN+rVV10 single point of a slab in our DFT code, 5 runs (48 to 118 atoms): 42 to 503 s each on 16 vCPUs (AMD EPYC, Intel Xeon)."]}